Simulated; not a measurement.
{"formula": "Sc2CF2", "space_group": "P-3m1", "property": "point defect", "of": {"defect": "interstitial F"}, "method": {"name": "HSE06 supercell at one k-point, with the atoms held where r²SCAN+rVV10 left them after a search in PBEsol, and corrected for its size", "program": "VASP 6.6.1, with our DFT code for the band gap and the permittivities, and pydefect 0.10.1 for the correction"}, "notes": ["Charges from +3 to −1 were calculated, in a supercell of 90 atoms whose images lie 9.9 Å apart. There, at one mean-value k-point, away from Γ, VASP relaxed 16 defect structures with PBEsol, and then, with r²SCAN+rVV10, the best at each charge that the defect held. A relaxation stops, often at its first step in the second functional, once it is predicted to gain under 4 meV more in the first or 8 meV in the second, and that gain is counted. One that runs out of steps may have up to 50 meV left. The size correction (after Kumagai and Oba) uses a static permittivity of 10 to 31 by axis.", "Only its likeliest places were calculated, so a lower one may have been missed. Only the nearest neighbours are listed, so longer bonds may be left out.", "The remaining notes are on the crystal's structure and ground state.", "The gap in r²SCAN+rVV10 is typically 20 to 30% too narrow, by our tests."], "caution": "Some of these results are doubtful; see the notes after them.", "values": {"host_band_gap_eV": 1.85, "stable_charges": null, "transition_levels": [{"charges": "+3/-1", "above_valence_band_eV": null, "below_conduction_band_eV": null}]}, "structure": {"cell": {"a": 3.302, "c": 6.435}, "sites": [["Sc", "2d", "1/3", "2/3", 0.1954], ["C", "1a", 0, 0, 0], ["F", "2d", "1/3", "2/3", 0.6367]], "relaxed_in": "r²SCAN+rVV10", "starting_structure": "a calculated one from the Open Quantum Materials Database"}, "ground_state": {"method": "r²SCAN+rVV10", "program": "our DFT code", "energy_above_hull_meV_per_atom": 0, "magnetic_order": "none"}, "notes_on_the_results": {"notes": ["VASP then ran HSE06 on four of the defect's structures and on the perfect cell, with the atoms held. Those are the states that were stable in r²SCAN or might become so, and the hybrid hasn't tested any other charge. The valence-band top is the perfect cell's highest level, moved by r²SCAN's step from its k-point to the true top, and the gap of 1.9 eV is HSE06's by our DFT code.", "As the Fermi level rises through the gap, the defect's charge seems to go from +3 to −1. (+3/−1) isn't settled: at a charge of 0, not every starting structure settled in the search for a distortion that traps its hole. Whatever that state's energy, the charges +1 and −1 cross 0.33 eV above the valence-band top and 1.52 eV below the conduction-band bottom, so the acceptor level is at least that deep. The charge of +3 may not be stable at all, since the state at a charge of 0 may lie lower.", "Counting from the valence-band top, the study from r²SCAN+rVV10's energies, in the same gap, has (+3/−1) unsettled at 0.53 eV.", "At a charge of −1, it has 3 Sc at 2.16 Å, 6 F at 2.24 to 2.55 Å and 1 C at 2.59 Å. At a charge of +3, it has 4 Sc at 2.12 to 2.32 Å, 1 C at 2.47 Å and 1 F at 2.53 Å, and one C atom has moved 1.9 Å away from it.", "Not every starting structure settled in the search for a distortion that traps a hole at a charge of −1, so a lower state at a charge of 0 may have been missed.", "These further numbers aren't settled. By HSE06's own states, at +3, +2, +1 and −1, (+3/−1) lies 0.64 eV above the valence-band top."], "on_the_method": {"known_error": "This sort of defect wasn't checked systematically, but donors' levels deeper than 0.1 eV were 0.3 eV from measured ones on average, and anion vacancies' 0.5 eV."}}, "run_times": {"this_property": ["Our DFT code, r²SCAN single point, 2 runs (5 atoms): 3 s (726 k-points) and 4 s (196 k-points) on 4 vCPUs (AMD EPYC).", "Our DFT code, r²SCAN single point with band energies, 2 runs (5 atoms, 196 k-points): 3 s (bands at 132 k-points) and 4 s (bands at 22 k-points) on 4 vCPUs (AMD EPYC).", "Our DFT code, HSE06 single point with band energies (5 atoms, 288 k-points, bands at 1 k-point): 20 s on 16 vCPUs (Intel Xeon).", "Our DFT code, r²SCAN single point with band energies (5 atoms, 375 k-points, bands at 4 k-points): 6 s on 4 vCPUs (Intel Xeon).", "Our DFT code, r²SCAN DFPT Γ-point phonons, permittivity and Born charges with their ground state (5 atoms, 288 k-points, further k-points of its own for the field's response): 47 s on 4 vCPUs (Intel Xeon).", "pydefect, finite-size charge corrections, 27 runs: 2 to 4 s each on 4 vCPUs, summing to 75 s.", "Its runs, timed or not, include those on the perfect crystal, and the semilocal search for the defect's structures."]}}